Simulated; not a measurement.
{"formula": "CaPo", "space_group": "Fm-3m", "property": "refractive index and optical absorption", "method": {"name": "r²SCAN with spin–orbit coupling, by independent particles, with the shift that would give HSE06's gap without the coupling, and without excitons, local fields or phonons", "program": "dft", "known_error": "In our tests it missed 15 measured gaps of compounds of Tl, Pb or Bi by 0.4 eV on average, mostly too low, and eight refractive indices were 4% too high."}, "notes": ["Each transition is smeared by 0.1 eV, which limits how well an onset is placed.", "The remaining notes are on the crystal's structure and ground state.", "Nearly all the compounds of Po from which the hull is built are copies of like elements' compounds, so a missing competing phase is likelier than usual.", "Without spin–orbit coupling, the gap in r²SCAN+rVV10 of a compound of Pb, Bi or Po can be far wider than the real one, as it is in PbTe and Bi₂Te₃.", "With spin–orbit coupling a gap in r²SCAN+rVV10 is usually too narrow, so it needn't be nearer the real one than the gap without."], "caution": "Some of these results are doubtful; see the notes after them.", "structure": {"cell": {"a": 6.502}, "sites": [["Ca", "4a", 0, 0, 0], ["Po", "4b", 0.5, 0.5, 0.5]], "relaxed_in": "r²SCAN+rVV10", "starting_structure": "a calculated one from the Materials Cloud three-dimensional crystals database, as copied in the data set Massive Atomic Diversity"}, "values": {"refractive_index_at_long_wavelengths": 2.75, "electronic_permittivity": 7.56, "refractive_index_at_589_nm": 3.37, "abbe_number": null, "onset_of_direct_absorption_at_1_per_μm_eV": 1.83, "onset_above_band_gap_eV": 0.55, "onset_of_direct_absorption_at_10_per_μm_eV": 2.33, "direct_absorption_at_589_nm_per_μm": 2.5, "efficiency_of_an_ideal_solar_cell_0.5_μm_thick_by_direct_absorption_percent": 16.8}, "ground_state": {"method": "r²SCAN+rVV10", "program": "dft", "energy_above_hull_meV_per_atom": 0, "magnetic_order": "none"}, "notes_on_the_results": {"notes": ["Every transition is moved down by 0.06 eV, which without the coupling would make the least direct gap 2.48 eV, as in HSE06. The coupling narrows r²SCAN's least direct gap by 0.76 eV, to 1.78 eV, which the shift makes 1.73 eV. It narrows r²SCAN's band gap by 0.79 eV, and the same change turns the 2.07 eV in HSE06 into 1.28 eV.", "The absorption at 589 nm is rough: near that height above the edge, a sum on this k-mesh without the coupling is up to 60% off the converged absorption. The absorption that is given below without the coupling is the converged one.", "Up to 9 eV, the mean ε₂, smoothed, has peaks of 9.8 at 4.3 eV, 8.9 at 5.7 eV and 3.1 at 8.4 eV.", "Light of 589 nm lies above the direct gap, so the index there is the real part of a complex one, which we haven't tested and which can change fast with the wavelength. The index rises by 0.2766 from 656 to 486 nm, for an Abbe number of 8.6, which doesn't count, since the crystal absorbs at or near those wavelengths.", "Sunlight (AM1.5G) offers 36.3 mA/cm² above the band gap of 1.28 eV, of which a film 500 nm thick on a mirror, with no reflection at its front, absorbs 18.8 by direct transitions. With only the radiative loss of a perfect absorber with that gap, a film's efficiency would be 16.8%. With so indirect a gap a real film also absorbs with a phonon's help, as silicon does, and could be far more efficient.", "Without the coupling, by the same functional and shift, absorption would reach 1 per μm at 2.55 eV, which is 0.48 eV above its band gap of 2.07 eV; the index at 589 nm would be 3.01; a film's efficiency would be 9.0%."]}, "run_times": {"this_property": ["r²SCAN single point, 2 runs (2 atoms): 1 s (5×5×5 k-mesh) and 2 s (8×8×8 k-mesh) on 4 vCPUs (Intel Xeon 6975P-C).", "r²SCAN single point with band energies, 3 runs (2 atoms, 5×5×5 k-mesh): from 2 s (bands at 6 k-points) to 3 s (bands at 13 k-points) on 4 vCPUs (Intel Xeon), summing to 8 s.", "HSE06 single point with band energies (2 atoms, 5×5×5 k-mesh, bands at 2 k-points): 12 s on 16 vCPUs (Intel Xeon).", "r²SCAN+SOC single point with band energies (2 atoms, 5×5×5 k-mesh, with a search for the band edges over many further k-points): 11 s on 4 vCPUs (AMD EPYC).", "r²SCAN+SOC single point with independent-particle optics (2 atoms, 7×7×7 k-mesh, 35×35×35 k-mesh for the optics, 36 empty bands): 2.9 min on 16 vCPUs (AMD EPYC).", "r²SCAN single point with independent-particle optics, 2 runs (2 atoms, 18 empty bands): 7 s (6×6×6 k-mesh) and 87 s (7×7×7 k-mesh, 35×35×35 k-mesh for the optics) on 4 vCPUs (AMD EPYC).", "Together these used 57 vCPU-minutes."]}}